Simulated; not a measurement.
{"title": "A matched pair for the selective deposition of Ru: Ru(acac)₃, with SiMe₂(NMe₂)₂ as the inhibitor, on Cu(111) and on SiOCH", "precursor": "Ru(acac)₃ [tris(acetylacetonato)ruthenium]", "inhibitor": "SiMe₂(NMe₂)₂ [bis(dimethylamino)dimethylsilane]", "co-reactant": "H₂ [hydrogen]", "series": ["Selective deposition: each precursor, after SiMe₂(NMe₂)₂ [bis(dimethylamino)dimethylsilane], on two surfaces. The first is bare Cu(111), and the second is methylated amorphous SiO₂ (a model of SiOCH), with 2.8 Si–CH₃ and 1.4 OH per nm²", "Selective deposition: Ru(acac)₃ [tris(acetylacetonato)ruthenium], after each inhibitor, on two surfaces. The first is bare Cu(111), and the second is methylated amorphous SiO₂ (a model of SiOCH), with 2.8 Si–CH₃ and 1.4 OH per nm²"], "method": "Plane-wave PAW DFT, on periodic slabs. Learned potentials quenched any glass and proposed the poses and paths, and r²SCAN+rVV10 refined the lowest, so it gives the structures, bond lengths and charges. The other functionals' energies are single points on those structures, with hybrids only where the slab has a gap. A lower pose or path may exist, and only a few sorts of first reaction were searched. On a layer those were up to three sorts at what is left of the surface, and one attack on the inhibitor.", "known_errors": "Such calculations failed our test of whether they predict a measured selectivity. A kinetic rule, which we fixed beforehand, turned their energies into a call of growth on one surface, on the other, or with no selectivity. It was right for 22 of 50 published cases (44%), where always saying “no selectivity” is right for 25. Of the 25 selective cases it got 6 and had 3 backwards, and it called 9 of the other 25 selective. Where all the functionals agreed it was right for 19 of 38. On 24 further cases it got 11, as does that same guess. This tests the slabs, the energies and that rule together, and says nothing of any one energy's accuracy. The simpler comparisons of rates that are given here weren't tested themselves, and neither they nor the methods' agreement should be read as a forecast of whether or where a film grows. Each surface is one small, ideal patch, which is taken to stay as it is. A rate is that of the most reactive site that was found, however scarce, so a face with few such sites can seem as reactive as one with many. Steps, grain boundaries, dirt, later reactions, the precursor's decomposition in the gas and the growth of nuclei are left out, so a ratio of first steps' rates isn't a film's selectivity. This method's transition states missed our check against measurements: r²SCAN+rVV10 put 18 of 19, mostly of small molecules on silicon and metals, lower against the gas than experiments do, and was off by 0.38 eV on average (76% of their mean size, or 3.7 decades in a rate at 250 °C), and rev-vdW-DF2 by 0.30 eV (59%). A second check judged r²SCAN+rVV10's mean errors by pass marks that we fixed beforehand. Its measurements are mostly of small molecules, and its desorptions mostly of weakly bound ones, near 200 K. The 55 free-energy barriers to desorption from metals were 22% off, mostly too high, which passes, but is no better than guessing one value for all (rev-vdW-DF2 was 30% off, mostly too low, and misses). Without Au and Ag r²SCAN+rVV10's error is 32%, which would miss. The 31 on bare oxides and graphite were 18% off, which passes (rev-vdW-DF2 was 29% off, and misses). The 20 prefactors of desorption were 1.5 decades off, mostly too high, which only just passes, but is no better than guessing one value for all. The 16 free-energy barriers to a first reaction on metals were 26% off, mostly too low, which misses (rev-vdW-DF2 was 26% off, mostly too low, and misses). The 14 free-energy barriers to a layer's decomposition on metals were 51% off, mostly too high, which misses, and is no better than guessing one value for all (rev-vdW-DF2 was 50% off, and misses). The worst was four times too high, in a perfect layer that left its fragments no free site, and 3 more layers gave no value. The 10 chances that a precursor reacts at a collision were 4.2 decades off, too high in 8, which misses, and is no better than guessing one value for all (rev-vdW-DF2 was 4.0 decades off, too high in 8, and misses). About half of those references are our estimates from the dose that saturates a face, whereas the calculation is for its best site. The 12 chances that H₂ or CH₄ reacts at a collision with a metal were 1.6 decades off, too high in 12, which passes (rev-vdW-DF2 was 1.0 decades off, too high in 10, and passes). The 43 full layers' densities were 27% off, which misses. On metals the outcome was right for 42 of 43 molecules that react on heating, and 18 of 27 that leave whole, which misses. Another 5 of its slowest cases hadn't ended. No rate was checked for a precursor of Mo, Ru or Hf, on a native oxide, or for any precursor on a layer. The SiOCH slab may not be in its lowest form. ", "definitions": "Energies are electronic ones, in eV, with no zero-point term. A binding energy, a top and a reaction energy count from the surface and the molecule apart, and are negative where they lie lower. A reaction's top is its highest saddle, or what stands in for one, and its products may lie higher still. Its barrier is that top above the whole molecule's bound state, as it's given. No barrier was searched between that state and the gas or a path's start, so the desorption barrier is taken as the binding's size. A reaction's values are those of the site where its path was followed, and its product may lie lower at another. A table of the fastest reaction's rates takes each method's own fastest at each temperature. But on a layer each reaction's way in from the gas was followed too, and gives the top where it's the harder step. A layer's loss counts from the intact layer, with any co-reactant apart. It's that of one of the better-held molecules, so a weaker one may go sooner, and the last ones later. A method that has no value for it is given r²SCAN+rVV10's in the fates. Those and the uptakes are a freshly dosed layer's, before any co-reactant. A star marks what is bound to the surface, and ·H a molecule or ligand that has taken up a hydrogen.", "rates": {"about": "Rates are by transition-state theory, from each named method's energies on r²SCAN+rVV10's structures, with a value for each temperature. The spread is the range of the methods' logarithms. rev-vdW-DF2 and optB88-vdW are close kin, so their agreement shows little. Gases are ideal, with their translation, rigid rotation, symmetry number and spin. Calculated vibrations are r²SCAN+rVV10's harmonic ones, of the whole molecule and of the surface's light atoms that it engages. A small imaginary one counts as real, and any under 50 cm⁻¹ is raised to that. Estimated vibrations come from a rule of ours, which turns a gas's rigid motions into soft vibrations and is fitted to calculated ones, so their prefactors are only typical ones. On 919 calculated states, most of them outside that fit, it misses the free energy's thermal part by 12% on average (about 13-fold in a rate at 280 °C), and by far more with bulky ligands, so it's shifted to match a like calculated state where there is one. For a bulky precursor that is bonded or reacting on an insulator's layer, that shift instead comes from fits of ours to how tightly its structure is held, made on about 4,000 calculated states. With each face left out in turn, they miss those states' thermal part by 5% on average (about threefold in a rate at 250 °C). They're less sure in the most crowded states, and at a top that is no saddle. Every site is taken to cover 0.2 nm², to match the calculated one, to ignore its neighbours and to trap each molecule that strikes it while it's empty. Desorption follows from that by detailed balance. “At once” marks a constant over kT/h, about 10¹³ s⁻¹, where this theory fails and no spread is given. A reaction's rate is how fast an unreacted site is converted for good, if that were its only reaction. A product can fall back until its by-product leaves, or until a further step uses it up, which is assumed to take a second. Only the time that a site spends unreacted is counted, so a rate can exceed that step's. A layer's group that leaves as a molecule counts as lost only once it's in the gas. An H atom that splits off an arriving molecule on a metal is assumed not to return. The rate includes the wait for a molecule, so it can't exceed the collisions, and methods that all reach that limit may still differ on the barrier. Tunnelling, other conformers and a weakly bound molecule's free gliding are left out, so the spread isn't the whole error. These are single steps on an ideal face, and not rates of growth.", "celsius": [150, 250, 350], "pressures_Pa": {"precursor": 10, "inhibitor": 100, "co-reactant": 100}}, "surfaces": {"Cu(111)": {"is": "bare Cu(111)", "work_function_eV": {"r²SCAN+rVV10": 4.94}}, "SiOCH": {"is": "methylated amorphous SiO₂ (a model of SiOCH), with 2.8 Si–CH₃ and 1.4 OH per nm²", "note": "This is one patch of 1.5 nm² of one glass, whose sites differ from each other and from other patches'. It has strained small rings, and hollows about 5 Å deep. Its methyls are all on top, where a real low-k film also has them inside, and often pores.", "slab's_band_edges_from_the_vacuum_eV": {"r²SCAN+rVV10": {"highest_filled": -7.73, "lowest_empty": -1.43}, "HSE06-D3(BJ)": {"highest_filled": -8.57, "lowest_empty": -1.24}}}}, "precursor_on_the_clean_surfaces": {"Cu(111)": {"cell": "1.48 nm², 108 atoms before the gas, 3×3 k-points and 540 eV", "doubts": ["Some of these results are doubtful; see the notes after them."], "whole_molecule": {"held_by": "2 bonds between its O and the face's Cu and 2 bonds between its C and the face's Cu", "shortest_distances_Å": {"its O to the face's Cu": 2.13, "its C to the face's Cu": 2.32}, "its_most_stretched_bond": "Ru–O, by 4%", "bader_charge_of_the_bound_molecule_e": -0.54, "binding_energy_eV": {"r²SCAN+rVV10": -1.18, "optB88-vdW": -0.76}, "vibrations": "calculated", "desorption": {"log10_prefactor_per_second_at_250_C": 21.0, "log10_rate_constant_per_second": {"r²SCAN+rVV10": [7.1, 9.8, 11.6], "rev-vdW-DF2": ["at once", "at once", "at once"], "optB88-vdW": [12.1, "at once", "at once"]}}}, "fastest_reaction_by_r²SCAN+rVV10_at_250_C": {"equation": "Ru(acac)₃ → C₁₅H₂₀O₆Ru* + H*, by C–H scission", "doubts": ["Some of these results are doubtful; see the notes after them."], "sort": "scission of one of its C–H bonds", "lengths_at_its_top_Å": {"C–H, parting": 1.59}, "bader_charge_of_the_gas's_atoms_at_its_end_e": -0.84, "barrier_eV": {"r²SCAN+rVV10": 0.74, "rev-vdW-DF2": 0.82, "optB88-vdW": 0.93, "spread": "0.19 eV (26%)"}, "top_eV": {"r²SCAN+rVV10": -0.44, "rev-vdW-DF2": 0.3, "optB88-vdW": 0.17, "spread": "0.74 eV (168%)"}, "reaction_energy_eV": {"r²SCAN+rVV10": -1.27, "rev-vdW-DF2": -0.46, "optB88-vdW": -0.66, "spread": "0.81 eV (64%)"}, "vibrations": "calculated", "log10_prefactor_per_second_at_250_C": 12.9, "notes_on_the_results": {"doubts": ["By r²SCAN+rVV10 at 250 °C its H could return within a second, so its rate holds only if that H is carried off."]}}, "log10_rate_of_the_fastest_reaction_per_site_per_second": {"r²SCAN+rVV10": [3.9, 1.4, 0.5], "rev-vdW-DF2": [-5.7, -5.7, -5.5], "optB88-vdW": [-1.9, -4.4, -4.4], "spread": [9.6, 7.1, 6.0]}, "other_reactions": [{"equation": "Ru(acac)₃ → Ru(acac)₂* + acac*", "r²SCAN+rVV10": {"top_eV": -0.78, "reaction_energy_eV": -1.62}, "notes_on_the_results": {"doubts": ["At 250 °C its product mostly falls back."]}}], "notes_on_the_results": {"doubts": ["The lowest pose, at -2.17 eV in r²SCAN+rVV10, has one of the molecule's own bonds open. It isn't taken as the bound molecule, as a reaction's path opens such a bond on its way. That can be easy, and a molecule that settles in that pose is held more firmly, and may face higher barriers, than is given."]}}, "SiOCH": "It isn't given here."}, "inhibitor_on_the_clean_surfaces": {"Cu(111)": {"cell": "0.88 nm², 64 atoms before the gas, 4×4 k-points and 510 eV", "whole_molecule": {"held_by": "no bond or hydrogen bond, going by distances", "shortest_distances_Å": {"its N to the face's Cu": 2.35}, "its_most_stretched_bond": "Si–N, by 3%", "bader_charge_of_the_bound_molecule_e": 0.01, "binding_energy_eV": {"r²SCAN+rVV10": -1.16, "rev-vdW-DF2": -0.77, "optB88-vdW": -0.94, "spread": "0.39 eV (34%)"}, "vibrations": "calculated", "desorption": {"log10_prefactor_per_second_at_250_C": 19.7, "log10_rate_constant_per_second": {"r²SCAN+rVV10": [6.9, 9.4, 11.0], "rev-vdW-DF2": [11.5, "at once", "at once"], "optB88-vdW": [9.5, 11.5, 12.8], "spread": [4.6, null, null]}}}, "fastest_reaction_by_r²SCAN+rVV10_at_250_C": {"equation": "SiMe₂(NMe₂)₂ → C₆H₁₇N₂Si* + H*, by C–H scission", "doubts": ["Some of these results are doubtful; see the notes after them."], "sort": "scission of one of its C–H bonds", "lengths_at_its_top_Å": {"C–H, parting": 1.96}, "bader_charge_of_the_gas's_atoms_at_its_end_e": -0.38, "barrier_eV": {"r²SCAN+rVV10": 1.09, "rev-vdW-DF2": 0.92, "optB88-vdW": 0.98, "spread": "0.17 eV (16%)"}, "top_eV": {"r²SCAN+rVV10": -0.06, "rev-vdW-DF2": 0.15, "optB88-vdW": 0.04, "spread": "0.21 eV"}, "reaction_energy_eV": {"r²SCAN+rVV10": -0.47, "rev-vdW-DF2": -0.07, "optB88-vdW": -0.18, "spread": "0.40 eV (85%)"}, "vibrations": "calculated", "log10_prefactor_per_second_at_250_C": 14.9, "notes_on_the_results": {"doubts": ["By r²SCAN+rVV10 at 250 °C its H could return within a second, so its rate holds only if that H is carried off.", "Its reaction energy is that of a lower form of the product, to which no way was calculated."]}}, "log10_rate_of_the_fastest_reaction_per_site_per_second": {"r²SCAN+rVV10": [1.8, 1.5, 1.3], "rev-vdW-DF2": [-0.7, -0.6, -0.5], "optB88-vdW": [0.6, 0.5, 0.4], "spread": [2.5, 2.1, 1.8]}, "other_reactions": [{"equation": "SiMe₂(NMe₂)₂ → SiMe₂(NMe₂)* + NMe₂*", "doubts": ["Some of these results are doubtful; see the notes after them."], "r²SCAN+rVV10": {"top_eV": 0.23, "reaction_energy_eV": -0.65}, "notes_on_the_results": {"doubts": ["At 250 °C its product mostly falls back.", "Another proposed path, which might be lower, came to nothing in DFT.", "On its path the molecule comes near its periodic image, so the values include that contact.", "Its reaction energy is that of a lower form of the product, to which no way was calculated."]}}]}, "SiOCH": {"cell": "1.45 nm², 109 atoms before the gas, 1×1 k-points and 540 eV", "whole_molecule": {"held_by": "1 hydrogen bond between its N and the face's H", "shortest_distances_Å": {"its N to the face's H": 1.6}, "bader_charge_of_the_bound_molecule_e": 0.1, "binding_energy_eV": {"r²SCAN+rVV10": -0.92, "rev-vdW-DF2": -0.86, "optB88-vdW": -1.1, "HSE06-D3(BJ)": -0.95, "ωB97M-V": -0.9, "spread": "0.24 eV (26%)"}, "vibrations": "calculated", "desorption": {"log10_rate_constant_per_second": {"r²SCAN+rVV10": [8.5, 10.4, 11.6], "rev-vdW-DF2": [9.1, 10.8, 12.0], "optB88-vdW": [6.3, 8.6, 10.1], "HSE06-D3(BJ)": [8.0, 10.0, 11.3], "ωB97M-V": [8.6, 10.5, 11.7], "spread": [2.8, 2.2, 1.9]}}}, "fastest_reaction_by_r²SCAN+rVV10_at_250_C": {"equation": "O–H* + SiMe₂(NMe₂)₂ → O–SiMe₂(NMe₂)* + HNMe₂", "sort": "exchange of its NMe₂ with the face's O–H", "lengths_at_its_top_Å": {"O–H, parting": 1.72, "H–N, forming": 1.04, "Si–O, forming": 2.26}, "barrier_eV": {"r²SCAN+rVV10": 0.56, "rev-vdW-DF2": 0.56, "HSE06-D3(BJ)": 0.6, "ωB97M-V": 0.48}, "top_eV": {"r²SCAN+rVV10": -0.36, "rev-vdW-DF2": -0.31, "optB88-vdW": -0.58, "HSE06-D3(BJ)": -0.35, "ωB97M-V": -0.42, "spread": "0.27 eV (75%)"}, "reaction_energy_with_the_by_product_in_the_gas_eV": {"r²SCAN+rVV10": -1.1, "rev-vdW-DF2": -1.01, "optB88-vdW": -1.2, "HSE06-D3(BJ)": -1.18, "ωB97M-V": -1.14, "spread": "0.19 eV (17%)"}, "desorption_barrier_of_the_by_product_eV": {"r²SCAN+rVV10": 0.42, "rev-vdW-DF2": 0.39, "optB88-vdW": 0.57, "HSE06-D3(BJ)": 0.47, "ωB97M-V": 0.46, "spread": "0.18 eV (43%)"}, "vibrations": "calculated", "log10_prefactor_per_second_at_250_C": 11.1}, "log10_rate_of_the_fastest_reaction_per_site_per_second": {"r²SCAN+rVV10": [0.3, -0.2, -0.5], "rev-vdW-DF2": [-0.3, -0.6, -0.9], "optB88-vdW": [2.9, 2.0, 1.3], "HSE06-D3(BJ)": [0.3, -0.2, -0.5], "ωB97M-V": [1.1, 0.5, 0.1], "spread": [3.2, 2.6, 2.2]}}}, "inhibitor_layers": {"Cu(111)": {"form": "a layer of SiC₆H₁₇N₂ from SiMe₂(NMe₂)₂, held by C–Cu bonds (SiMe₂(NMe₂)₂ → SiC₆H₁₇N₂* + ½ H₂)", "molecules_in_the_cell": 3, "molecules_per_nm2": 2.0, "height_Å": 6.1, "bonds_to_the_face": {"C–Cu": {"for_each_molecule": 1.7, "mean_Å": 2.16}, "N–Cu": {"for_each_molecule": 0.7, "mean_Å": 2.19}}, "share_of_the_face_hidden_from_above": 0.95, "widest_opening_from_above_Å": 1.1, "widest_opening_with_one_missing_Å": 5.5, "energy_of_adding_the_first_eV": {"r²SCAN+rVV10": -0.42, "rev-vdW-DF2": 0.03, "optB88-vdW": -0.05, "spread": "0.45 eV (107%)"}, "notes_on_the_results": {"doubts": ["By r²SCAN+rVV10 this form wouldn't be taken up in 100 s at 100 Pa and then stay for a second, between 100 and 300 °C, so the layer may not form.", "At 200 °C, with the inhibitor at 100 Pa and what it gives off at 0.1 Pa, this layer's free energy is about 1.4 eV a cell above that of the clean face, by r²SCAN+rVV10 and a lone molecule's thermal terms. So it would fill only with more of the inhibitor, or less of that gas."]}}, "SiOCH": {"form": "a layer of SiC₄H₁₂N from SiMe₂(NMe₂)₂, held by Si–O bonds, in place of some of the face's H (SiMe₂(NMe₂)₂ + H* → SiC₄H₁₂N* + C₂H₇N)", "doubts": ["Some of these results are doubtful; see the notes after them."], "molecules_in_the_cell": 1, "molecules_per_nm2": 0.7, "height_Å": 3.2, "bonds_to_the_face": {"Si–O": {"for_each_molecule": 1.0, "mean_Å": 1.64}}, "share_of_the_face_hidden_from_above": 0.26, "widest_opening_from_above_Å": 9.1, "face's_protons_left_in_the_cell": {"O–H": 1}, "energy_of_adding_the_first_eV": {"r²SCAN+rVV10": -1.12, "rev-vdW-DF2": -1.04, "optB88-vdW": -1.25, "HSE06-D3(BJ)": -1.21, "ωB97M-V": -1.17, "spread": "0.21 eV (19%)"}, "loss_by_H₂": {"equation": "C₄H₁₂NSi* + H₂ → C₄H₁₃NSi + H*", "top_eV": {"r²SCAN+rVV10": 2.5, "rev-vdW-DF2": 2.39, "optB88-vdW": 2.48, "HSE06-D3(BJ)": 2.52, "ωB97M-V": 2.64, "spread": "0.25 eV (10%)"}, "reaction_energy_with_the_by_product_in_the_gas_eV": {"r²SCAN+rVV10": 1.63, "rev-vdW-DF2": 1.53, "optB88-vdW": 1.8, "HSE06-D3(BJ)": 1.63, "ωB97M-V": 1.66, "spread": "0.27 eV (17%)"}, "vibrations": "calculated", "log10_rate_per_molecule_per_second": {"r²SCAN+rVV10": [-27.3, -21.5, -17.5], "rev-vdW-DF2": [-25.9, -20.4, -16.6], "optB88-vdW": [-27.0, -21.2, -17.3], "HSE06-D3(BJ)": [-27.5, -21.6, -17.6], "ωB97M-V": [-28.9, -22.8, -18.6], "spread": [3.0, 2.4, 2.0]}}, "notes_on_the_results": {"doubts": ["The layer that we call full hides 26% of the face, not counting the face's own groups, and has an opening 9.1 Å wide. One more molecule can be added, and only our criterion on its energy stops the layer there."]}}}, "precursor_on_a_full_layer": {"Cu(111)": "It wasn't calculated, since this layer isn't shown to stay at any of these temperatures, by any of the methods.", "SiOCH": {"cell": "1.45 nm², with 126 atoms in the slab and its layer, 1×1 k-points and a cutoff of 540 eV", "doubts": ["Some of these results are doubtful; see the notes after them."], "whole_molecule": {"held_by": "no bond or hydrogen bond, going by distances", "shortest_distances_Å": {"its O to the face's H": 2.37}, "height_of_its_Ru_above_the_undisturbed_layer's_highest_heavy_atom_Å": 0.8, "bader_charge_of_the_bound_molecule_e": 0.0, "binding_energy_eV": {"r²SCAN+rVV10": -1.05, "rev-vdW-DF2": -0.95, "optB88-vdW": -1.43, "HSE06-D3(BJ)": -1.17, "spread": "0.48 eV (46%)"}, "vibrations": "estimated", "desorption": {"log10_prefactor_per_second_at_250_C": 19.3, "log10_rate_constant_per_second": {"r²SCAN+rVV10": [8.1, 10.3, 11.7], "rev-vdW-DF2": [9.3, 11.2, 12.5], "optB88-vdW": [3.6, 6.6, 8.6], "HSE06-D3(BJ)": [6.7, 9.1, 10.7], "spread": [5.7, 4.6, 3.9]}}}, "fastest_reaction_by_r²SCAN+rVV10_at_250_C": {"equation": "O–H* + Ru(acac)₃ → O–Ru(acac)₂* + Hacac", "sort": "exchange of its acac with the face's O–H", "lengths_at_its_top_Å": {"O–H, parting": 1.35, "H–O, forming": 1.11, "Ru–O, forming": 2.14}, "reaction_energy_with_the_by_product_in_the_gas_eV": {"rev-vdW-DF2": 1.54, "optB88-vdW": 1.27, "HSE06-D3(BJ)": 1.48}, "vibrations": "estimated", "log10_prefactor_per_second_at_250_C": 10.7}, "log10_rate_of_the_fastest_reaction_per_site_per_second": {"rev-vdW-DF2": [-23.4, -19.9, -17.4], "optB88-vdW": [-18.0, -15.0, -13.3], "HSE06-D3(BJ)": [-22.8, -19.3, -17.0]}, "other_reactions": [{"equation": "O–[C₄H₁₂NSi]* + Ru(acac)₃ → O–Ru(acac)₂* + [C₄H₁₂NSi]acac, where the inhibitor's group is in square brackets", "doubts": ["Its way in between the inhibitors wasn't followed all the way from the gas, and may have a higher point."], "r²SCAN+rVV10": {"reaction_energy_with_the_by_product_in_the_gas_eV": 1.81}}], "notes_on_the_results": {"doubts": ["The bound precursor comes within 3.0 Å of its periodic image, so its energy includes that contact.", "D3's coefficients for Ru switch near these structures, by a step of about 0.12 eV for each such atom, so HSE06-D3(BJ)'s values are less sure."]}}}, "precursor_on_a_layer_with_one_molecule_missing": {"Cu(111)": "It wasn't calculated, since this layer isn't shown to stay at any of these temperatures, by any of the methods.", "SiOCH": "The cell holds one molecule, so this is the clean surface."}, "comparison": {"about": "These are calculated steps on ideal slabs, and no forecast of whether or where a film grows, even where the methods agree. A rule that we built on such steps called 22 of 50 published cases of selective deposition rightly (44%), where always saying “no selectivity” gets 25. What follows comes from the same states as the rates above. The precursor's uptake is how often an empty site gains it for at least a second. Where the bound molecule stays that long, every collision is assumed to count, less any that a calculated saddle before that state turns back. Otherwise it's the collisions times the chance of its likeliest reaction that leaves its central atom there. It has a range where a product can fall back or carry that atom off, or where the whole molecule, if it ignored its neighbours, would fill most sites but leaves within a second, as the further step that uses that state up takes a second or no time. Where r²SCAN+rVV10 has a by-product leave within that second, its calculated exit is the further step, and gives no range. By our own criterion the inhibitor stays where a lone molecule takes the layer's form within 100 s at 100 Pa, and then can't return to the gas within a second. A form that loses an H to a metal, or an acidic one to a bare metallic nitride's N or a metal's adsorbed O (whose hop to the metal is assumed), stays instead unless it's over 0.2 eV uphill in free energy, with that H adsorbed or gone as H₂ at 0.1 Pa, and always where we lack the H's energy. The layer is then taken to be complete, unless heat removes one of its molecules, or takes one over the top of a scission on a metal (other than a β hydrogen's), within a second, which may only thin it, and the precursor then has no rate. Nor has it where a form that wouldn't last crosses such a top, or loses one of two fragments other than H, sooner than it returns to the gas. Otherwise, where no form stays the surface is taken to be clean, though a few molecules may still break there, and where only another form does, whose layer wasn't calculated, the precursor has no rate. A layer is full by our own cut-off on what a further molecule gains, and a missing molecule's site is as it was before the inhibitor came. Further bonds, cross-links and reactions of a molecule's leftover ligands are left out, and only a few sorts of loss were searched. A form that has given off a by-product is assumed not to return, though on a hydroxylated oxide it might, by taking a neighbouring OH's proton.", "the_inhibitor's_fate": {"Cu(111)": {"r²SCAN+rVV10": ["has no known fate (its layer's energies and a lone molecule's disagree)", "doesn't stay", "doesn't stay"], "rev-vdW-DF2": ["doesn't stay", "doesn't stay", "doesn't stay"], "optB88-vdW": ["doesn't stay", "doesn't stay", "doesn't stay"]}, "SiOCH": {"note": "These leave out its decomposition, which has no calculated rate.", "r²SCAN+rVV10": ["stays", "stays", "stays"], "rev-vdW-DF2": ["stays", "stays", "stays"], "optB88-vdW": ["stays", "stays", "stays"], "HSE06-D3(BJ)": ["stays", "stays", "stays"], "ωB97M-V": ["stays", "stays", "stays"]}}, "at_250_C": {"the inhibitor": "By r²SCAN+rVV10, on Cu(111) the inhibitor doesn't stay, and on SiOCH it stays. On SiOCH one more molecule would still lower the free energy, by about 0.5 eV, so a real layer may be denser, and may block better. On SiOCH the layer that we call full hides only 26% of the face, not counting any groups of the face's own. On SiOCH each of its molecules keeps a reactive group on its Si, whose further reactions are left out. On SiOCH no rate is given for the layer's loss by heat."}}}